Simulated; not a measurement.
{"material": "amorphous B₄₆Si₂₆P₁₈Al₁₀ oxide", "family": "silicate glasses and oxynitrides", "design": {"base": "B", "second": "P", "second_percent": 18, "third": "Al", "third_percent": 10, "fourth": "Si", "fourth_percent": 26, "nitrogen": 0}, "nominal_atomic_percent": {"Al": 3.56, "B": 16.37, "O": 64.41, "P": 6.41, "Si": 9.25}, "method": "One cell of this glass, which learned potentials quenched from the melt and DFT then relaxed. One cell's values scatter about the glass's. Springs kept the hot anions from pairing. So fast a quench leaves more disorder than a real glass has, and the composition may really crystallise or unmix. VASP then calculated the cells in r²SCAN+rVV10 at one k-point, without spin. A cell counts as relaxed if no force is over 0.15 eV/Å. A learned potential proposes how the ions follow a strain or a field, and directions in which it slides are pinned. That can leave one cell's modulus a fifth too high. The moduli are Voigt's averages, an upper bound. Neighbours are counted within 1.32 times the cation's usual distance to its three nearest anions, and their means are over the cations. The mean bond length averages each kind of bond's median. The formation energy is from the elements' crystals and molecules, whose runs had their own cutoff and k-meshes, with no correction. The electrons' responses are plain r²SCAN's. The spectrum is of independent electrons on a finer mesh, with the empty bands raised by HSE06's shift. Tauc's line is fitted where α is 30,000 to 200,000 per cm, and no gap is given where it ends well below the cells' lowest transitions. The index is at 633 nm, from ε∞ in a finite field, with that spectrum's dispersion.", "check_against_measurements": {"summary": "Against measurements on dense films and bulk glasses of oxides and oxynitrides, this method's mean error, and its root-mean-square error in a change, were: density 1% low and 5% (45 cases); Young's modulus 18% low and 21% (29 cases); index 1% high and 3% (34 cases); dielectric constant κ 3% low and 37% (76 cases); Tauc gap 13% low and 23% (31 cases, and 1 with no value). Over amorphous materials of all sorts, they were 1% high and 2% for 50 bond lengths, and 1% high and 13% for 53 coordination numbers. No formation energy or thermal conductivity was compared.", "properties": {"density": {"bar": "met", "least_change_taken_as_resolved": "12%"}, "Young's modulus": {"bar": "missed, with an error in a change of 21% (23% among films), against a bar of 11% and 64% for predicting no change", "least_change_taken_as_resolved": "26%"}, "refractive index": {"bar": "missed, with an error in a change of 4.1% among films, against a bar of 3.5% and 19% for predicting no change", "least_change_taken_as_resolved": "7%"}, "dielectric constant κ": {"bar": "missed, with an error in a change of 37% (45% among films), against a bar of 15% and 90% for predicting no change", "least_change_taken_as_resolved": "57%"}, "Tauc gap": {"bar": "missed, with an error in a change of 23%, against a bar of 9% and 39% for predicting no change", "least_change_taken_as_resolved": "26%"}, "mean bond length": {"bar": "missed, with an error in a change of 2.7% among films, against a bar of 2% and 22% for predicting no change", "least_change_taken_as_resolved": "4%"}, "mean coordination number": {"bar": "missed, with an error in a change of 13% (15% among films), against a bar of 10% and 69% for predicting no change", "least_change_taken_as_resolved": "17%"}}}, "atoms_in_the_cell": {"Al": 4, "B": 16, "O": 63, "P": 6, "Si": 9}, "density_g_per_cm3": 2.231, "youngs_modulus_gpa": 38.174, "mean_coordination": 3.571, "mean_bond_length_angstrom": 1.525, "formation_energy_ev_per_atom": -2.677, "static_dielectric_constant": 3.95, "refractive_index": 1.497, "tauc_gap_ev": 7.433, "bulk_modulus_gpa": 15.67, "shear_modulus_gpa": 17.447, "electronic_dielectric_constant": 2.216, "hse06_gap_between_levels_at_gamma_ev": 6.06, "failures": [], "structure_from_the_learned_potential": {"cubic_cell_side_angstrom": 10.83, "positions_angstrom": {"Al": [[4.318, 1.774, 5.756], [5.766, 8.646, 4.338], [8.831, 6.214, 7.848], [8.91, 3.382, 1.969]], "B": [[8.509, 9.77, 10.033], [7.811, 2.614, 8.362], [4.707, 6.224, 3.273], [5.969, 3.859, 9.833], [7.105, 7.957, 10.746], [6.911, 2.75, 6.093], [3.993, 5.212, 9.503], [6.602, 0.577, 4.719], [1.556, 0.386, 1.072], [5.381, 8.849, 9.107], [10.27, 7.532, 1.835], [1.883, 4.052, 9.426], [10.295, 4.548, 6.094], [1.998, 1.694, 9.914], [8.649, 8.607, 3.322], [1.153, 9.215, 2.429]], "O": [[7.265, 1.305, 0.121], [10.346, 0.933, 4.889], [7.877, 0.696, 4.262], [3.463, 1.347, 4.344], [0.647, 7.963, 2.232], [3.625, 5.85, 2.4], [5.256, 7.391, 3.126], [6.513, 7.776, 5.796], [5.222, 8.22, 7.874], [10.797, 9.874, 7.931], [3.269, 1.404, 9.508], [7.75, 2.255, 7.062], [0.836, 10.139, 1.478], [7.118, 6.572, 7.925], [10.141, 6.997, 0.537], [7.962, 9.005, 0.162], [10.774, 3.322, 5.79], [7.209, 2.972, 2.013], [5.031, 5.254, 4.207], [5.05, 5.963, 6.727], [9.139, 7.543, 2.562], [6.144, 1.819, 5.363], [9.548, 2.228, 0.747], [7.383, 8.771, 3.57], [0.088, 5.665, 5.416], [7.541, 6.699, 0.29], [1.349, 4.879, 1.807], [1.762, 7.271, 4.593], [3.298, 3.387, 2.614], [9.507, 7.688, 7.29], [5.618, 3.167, 0.128], [9.176, 5.719, 9.521], [4.042, 8.582, 5.026], [4.226, 0.803, 7.162], [1.325, 2.836, 9.541], [2.538, 9.99, 8.455], [1.231, 5.069, 8.76], [3.493, 6.338, 8.904], [2.194, 4.855, 4.245], [8.828, 2.028, 9.132], [1.399, 7.694, 8.057], [9.631, 9.521, 3.741], [4.961, 10.122, 9.274], [3.154, 4.227, 9.923], [9.3, 0.008, 10.484], [8.801, 10.055, 6.211], [5.334, 5.028, 9.564], [5.331, 1.249, 1.786], [5.929, 8.11, 10.126], [9.342, 4.824, 6.959], [2.036, 9.506, 3.417], [6.696, 4.065, 5.919], [9.553, 3.178, 3.514], [4.181, 3.503, 6.095], [1.268, 0.817, 10.648], [5.747, 10.433, 4.717], [2.514, 0.996, 1.815], [6.922, 3.452, 8.947], [1.17, 2.356, 3.57], [8.314, 9.553, 8.72], [1.692, 9.406, 6.019], [8.969, 4.862, 1.059], [2.328, 5.778, 6.529]], "P": [[2.556, 4.749, 2.617], [8.776, 1.442, 10.567], [1.581, 5.907, 5.187], [8.969, 6.054, 0.146], [6.266, 2.15, 1.146], [6.015, 7.143, 7.052]], "Si": [[2.522, 8.779, 4.776], [5.178, 4.676, 5.688], [2.654, 1.922, 3.123], [10.652, 2.444, 4.418], [9.363, 9.258, 7.478], [1.418, 9.261, 7.595], [9.165, 10.685, 4.765], [3.78, 0.189, 8.545], [2.091, 6.277, 8.105]]}}, "structure_relaxed_by_dft": {"cubic_cell_side_angstrom": 10.874, "positions_angstrom": {"Al": [[4.334, 1.792, 5.785], [5.784, 8.668, 4.365], [8.869, 6.238, 7.888], [8.945, 3.395, 1.971]], "B": [[8.548, 9.825, 10.057], [7.85, 2.646, 8.394], [4.728, 6.248, 3.297], [6.005, 3.894, 9.872], [7.14, 8.0, 10.78], [6.94, 2.754, 6.122], [4.018, 5.238, 9.53], [6.614, 0.558, 4.764], [1.555, 0.392, 1.097], [5.403, 8.876, 9.134], [10.301, 7.553, 1.848], [1.899, 4.063, 9.438], [10.337, 4.56, 6.136], [2.008, 1.698, 9.956], [8.67, 8.642, 3.335], [1.152, 9.244, 2.439]], "O": [[7.296, 1.341, 0.086], [10.366, 0.94, 4.894], [7.891, 0.687, 4.307], [3.494, 1.368, 4.364], [0.635, 7.993, 2.235], [3.636, 5.862, 2.434], [5.278, 7.416, 3.147], [6.525, 7.795, 5.815], [5.257, 8.231, 7.902], [10.847, 9.904, 7.955], [3.277, 1.391, 9.544], [7.788, 2.275, 7.092], [0.834, 10.181, 1.497], [7.158, 6.598, 7.936], [10.167, 6.986, 0.558], [8.007, 9.047, 0.137], [10.795, 3.328, 5.813], [7.256, 2.932, 2.026], [5.053, 5.277, 4.234], [5.088, 5.977, 6.76], [9.162, 7.578, 2.568], [6.162, 1.808, 5.414], [9.575, 2.246, 0.742], [7.408, 8.803, 3.603], [0.114, 5.675, 5.47], [7.575, 6.741, 0.293], [1.356, 4.909, 1.844], [1.756, 7.295, 4.62], [3.295, 3.408, 2.64], [9.549, 7.716, 7.34], [5.685, 3.223, 0.15], [9.185, 5.752, 9.566], [4.049, 8.591, 5.042], [4.234, 0.823, 7.193], [1.342, 2.844, 9.561], [2.544, 10.036, 8.463], [1.246, 5.088, 8.772], [3.51, 6.367, 8.933], [2.209, 4.888, 4.273], [8.873, 2.078, 9.173], [1.419, 7.725, 8.072], [9.656, 9.567, 3.744], [4.967, 10.148, 9.283], [3.176, 4.239, 9.93], [9.323, 0.036, 10.507], [8.855, 10.075, 6.227], [5.361, 5.06, 9.602], [5.347, 1.259, 1.733], [5.961, 8.156, 10.162], [9.384, 4.849, 7.002], [2.039, 9.522, 3.431], [6.727, 4.069, 5.919], [9.606, 3.194, 3.512], [4.21, 3.521, 6.126], [1.279, 0.84, 10.716], [5.76, 10.454, 4.753], [2.499, 1.013, 1.853], [6.931, 3.456, 8.969], [1.186, 2.375, 3.629], [8.361, 9.608, 8.742], [1.701, 9.434, 6.035], [8.954, 4.869, 1.047], [2.359, 5.815, 6.549]], "P": [[2.563, 4.772, 2.649], [8.812, 1.469, 10.594], [1.596, 5.933, 5.219], [8.984, 6.069, 0.15], [6.302, 2.161, 1.13], [6.046, 7.163, 7.077]], "Si": [[2.529, 8.801, 4.791], [5.209, 4.695, 5.713], [2.66, 1.938, 3.153], [10.686, 2.454, 4.437], [9.409, 9.29, 7.507], [1.426, 9.293, 7.613], [9.193, 10.723, 4.783], [3.788, 0.186, 8.57], [2.11, 6.305, 8.129]]}}, "run_times": ["melt and quench on the learned potential PET-MAD-S 1.6 (with VASP's single points, to correct its pressure), 6 runs (98 to 101 atoms): 5,558 to 10,065 s each on 4 vCPUs (AMD EPYC).", "r²SCAN+rVV10 relaxation in VASP, 6 runs (98 to 101 atoms): 299 to 1,452 s each on 16 vCPUs (AMD EPYC, Intel Xeon).", "r²SCAN response to a field in VASP, 4 runs (98 to 101 atoms): 1,039 to 1,450 s each on 16 vCPUs (AMD EPYC, Intel Xeon).", "r²SCAN response to a field in VASP (again, by damped steps, as the Born charges had missed their sum rule), 2 runs (98 to 99 atoms): 1,577 to 1,958 s each on 16 vCPUs (AMD EPYC).", "r²SCAN+rVV10 force constants in VASP, 4 runs (98 to 101 atoms): 504 to 958 s each on 16 vCPUs (AMD EPYC, Intel Xeon).", "r²SCAN+rVV10 elastic constants in VASP, 6 runs (98 to 101 atoms): 701 to 1,150 s each on 16 vCPUs (AMD EPYC, Intel Xeon).", "HSE06 levels in VASP, 4 runs (98 to 101 atoms): 95 to 309 s each on 16 vCPUs (AMD EPYC, Intel Xeon).", "r²SCAN optical spectrum in VASP, 4 runs (98 to 101 atoms): 323 to 621 s each on 16 vCPUs (AMD EPYC, Intel Xeon)."]}